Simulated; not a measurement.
{"formula": "K2NpCl6", "space_group": "C2/m", "property": "effective masses", "method": {"name": "r²SCAN+rVV10 without spin–orbit coupling or phonons, as the bare bands' conductivity masses, averaged over each edge's carriers at 300 K", "program": "The DFT code and BoltzTraP2 26.3.1"}, "notes": ["A carrier's mass is the harmonic mean over directions.", "The distance to the next band is the least at one k-point, among the states within 0.1 eV of the edge.", "A density-of-states mass is that of one band with both spins which would hold as many carriers.", "The moments are held in their order, which a real crystal may have lost at 300 K. Another order, even of nearly the same energy, can halve or double a heavy mass.", "In reality an actinide's 5f bands are much changed by spin–orbit coupling and by correlation, which are left out, so the figures for any edge that is made of them are only a rough guide.", "Coordinates of k are in the reciprocal axes of the conventional cell.", "The remaining notes are on the crystal's structure and ground state.", "A partly filled 5f shell has several states in r²SCAN, and a calculation can end in one that is up to 0.1 eV per atom above the lowest, with another gap and another ranking of the magnetic orders.", "The ground state's moments on neptunium are the spins alone, without the orbital moments that spin–orbit coupling brings. The real moments on neptunium, and their order, may be quite different, or they may vanish.", "r²SCAN puts the filled 5f levels of neptunium too high and the empty ones too low, so the real gap may be much wider than r²SCAN's, as it was by 1.5 to 2 eV in our tests of three dioxides.", "With spin–orbit coupling a gap in r²SCAN+rVV10 is usually too narrow, so it needn't be nearer the real one than the gap without.", "r²SCAN+rVV10 can choose the wrong magnetic order, or give one to a crystal that really has none."], "caution": "Some of these results are doubtful; see the notes after them.", "values": {"electron_mass_mₑ": 11, "electron_masses_by_direction_mₑ": {"at 8° from the normal to the ab plane": 8.0, "along b": 11, "at 8° from a": 15}, "electron_density_of_states_mass_mₑ": 5.4, "effective_density_of_conduction_states_at_300_K_per_cm3": 3.2e+20, "conduction_bottom_at": "zone-boundary point k = (0, 0, 0.5)", "distance_to_the_next_conduction_band_of_its_spin_eV": 0.01, "distance_to_the_conduction_bottom_of_the_other_spin_eV": 0.5, "hole_mass_mₑ": 18, "hole_masses_by_direction_mₑ": {"along b": 13, "at 8° from the normal to the bc plane": 19, "at 8° from c": 26}, "hole_density_of_states_mass_mₑ": 8.9, "effective_density_of_valence_states_at_300_K_per_cm3": 6.7e+20, "valence_top_at": "zone-boundary point k = (1, 0, −0.5)", "distance_to_the_next_valence_band_of_its_spin_eV": 0.0, "distance_to_the_valence_top_of_the_other_spin_eV": 1.27}, "structure": {"cell": {"a": 12.426, "b": 7.14, "c": 7.356, "beta": 125.7}, "sites": [["K", "4i", 0.242, 0, 0.7301], ["Np", "2a", 0, 0, 0], ["Cl", "4i", 0.2498, 0, 0.161], ["Cl", "8j", 0.0465, 0.2533, 0.2921]], "relaxed_in": "r²SCAN+rVV10", "starting_structure": "a guess, made by putting other elements into another crystal's structure, and relaxing or resizing it with learned potentials"}, "ground_state": {"method": "r²SCAN+rVV10", "program": "dft", "energy_above_hull_meV_per_atom": 12, "magnetic_order": "ferromagnetic", "kind_of_order_is_decided_in_this_method": false}, "notes_on_the_results": {"notes": ["The gap of these bands, 1.77 eV, is well under HSE06's, 3.60, so their edges may be other states than the real ones, or have other shapes.", "The remaining notes are on the crystal's structure and ground state.", "The crystal lies 12 meV per atom above another structure of this formula, one from Alexandria in space group P2_1/c.", "The magnetic order is undecided, since the lowest states are too close to rank with confidence. The spins lie 7.1 Å or more apart and hardly couple, so they would be paramagnetic at all but the lowest temperatures.", "The gap depends on the order: in r²SCAN+rVV10 and on the same k-points, another state, with opposed spins and no net moment, has a gap that is 0.09 eV wider."], "on_the_method": {"known_error": "We have no test on magnets or on bands as narrow as its electrons' and holes', whose masses depend strongly on the functional, and whose real carriers often hop as small polarons."}}, "run_times": {"this_property": ["r²SCAN+rVV10 single point with band energies, 4 runs (9 atoms, 180 k-points, spin-polarised): from 24 s (bands at 57 k-points) to 31 s (bands at 320 k-points) on 16 vCPUs (AMD EPYC), summing to 1.9 min.", "BoltzTraP2, band interpolation and Boltzmann transport (9 atoms, 7 bands, 309 irreducible k-points): 4 s on 4 vCPUs (Intel Xeon).", "Together these used 30 vCPU-minutes."]}}